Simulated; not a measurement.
{"formula": "Ti2Ge", "space_group": "Pnma", "property": "Bader charges", "method": {"name": "r²SCAN, with Bader's analysis of the density", "program": "our DFT code", "known_error": "In our tests on over 100 crystals, our DFT code's and VASP's mean charges of an element differed by 0.01 e in the median, and by about 0.3 e at most, in perchlorates, where our DFT code's match a calculation with all the electrons."}, "notes": ["Sites are numbered by element in the order of the structure's list, and are given only where an element's atoms differ by 0.05 e or more.", "A Bader charge is not an oxidation state: in a salt it's usually smaller, and in an alloy it also counts how the atoms share the space.", "Our own script averages the atoms' charges, and gives any maximum of the density on a bond between two like atoms of a non-metal or metalloid to those atoms.", "Electrons between the atoms, as in an electride, count as an atom's unless the density has a maximum there."], "caution": "The crystal's structure or ground state is in some doubt; see the notes after the results.", "values": {"mean_charges_e": {"Ti": 0.87, "Ge": -1.74}, "charges_of_unlike_sites_e": {"Ti1": 0.9, "Ti2": 0.85}, "mean_basin_volumes_Å3": {"Ti": 12.5, "Ge": 22.6}}, "structure": {"cell": {"a": 5.416, "b": 4.279, "c": 8.23}, "sites": [["Ti", "4c", 0.1069, 0.25, 0.1929], ["Ti", "4c", 0.1547, 0.25, 0.5379], ["Ge", "4c", 0.184, 0.25, 0.864]], "relaxed_in": "r²SCAN", "starting_structure": "a calculated one from the Open Quantum Materials Database"}, "ground_state": {"method": "r²SCAN", "program": "our DFT code", "energy_above_hull_meV_per_atom": 68, "magnetic_order": "antiferromagnetic", "kind_of_order_is_decided_in_this_method": false}, "notes_on_the_results": {"notes": ["The remaining notes are on the crystal's structure and ground state.", "The crystal lies 68 meV per atom above another structure of this formula, one from Alexandria in space group P-62m.", "The magnetic order is undecided, since the lowest states are too close to rank with confidence. DFT often gives a metal weak moments that the real one lacks, so this one's may not be real."]}, "run_times": {"this_property": ["Our DFT code, r²SCAN single point with Bader charges (12 atoms, 480 k-points, spin-polarised): 77 s on 16 vCPUs (AMD EPYC)."]}}